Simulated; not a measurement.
{"material": "amorphous Al₀.₉Si₀.₁O₀.₃₄N₀.₈ on 4H-SiC", "family": "amorphous insulators on GaN and silicon carbide", "design": {"channel": "4H-SiC", "host": "Al", "guest": "Si", "share": 0.1, "nitrogen": 0.7}, "what": "one periodic stack of amorphous Al₀.₉Si₀.₁O₀.₃₄N₀.₈ and 4H-SiC(0001), with two interfaces", "formula": "Al55C120H24N55O24Si126", "method": "Quenched from the melt with the learned potential PET-MAD, and partly relaxed in r²SCAN with the channel's inner planes held. The barriers use this stack's line-up, HSE06 edges for the channel, and dielectric-dependent PBE0 edges for the vibrating glass. The channel is two mirrored halves, whose backs are capped with hydrogen and face each other across a gap.", "check_against_measurements": {"summary": "Barriers for holes were compared with 18 photoemission values from three groups, mostly of simple oxides on GaN. A change of insulator within one group's values was 0.63 eV off, against 1.03 eV for predicting no change, but among the metal oxides alone it was hardly better than predicting no change. Barriers for electrons failed the same check (1.6 eV off, no better than no change), and oxynitrides, the interface's own dipole and the other properties are unchecked.", "properties": {"barrier for holes": {"bar": "missed, with an error in a change of 0.63 eV, where 0.5 was allowed and predicting no change gives 1.03", "least_change_taken_as_resolved": "0.65 eV"}}, "failed": {"barrier for electrons": "an error in a change of 1.63 eV, against a bar of 0.50 and 1.60 for predicting no change"}}, "known_limit": "Against 12 measured cases on GaN and SiC, ten of this method's conduction edges were within about 0.8 eV, as often high as low. MgO's was about 3 eV too low, and that of an oxide of Al and Ti 1.5 eV too high. So a change in the barrier for electrons between insulators was no better than predicting none.", "caveats": ["By our own rule, a cell is partly crystallised if its cations' strongest Bragg peak is over half a perfect crystal's. Glassy ones have 0.15 to 0.4 of it, and some lie between.", "The hybrid's gaps of these glasses can miss those of real films by about 2 eV either way. Silica's is 9.9 eV against a measured 8.9 (Afanas'ev and Stesmans, 2000), and MgO's barriers on GaN are 2.3 eV for holes and 0.1 for electrons, against a measured 1.2 and 2.8 (Supardan and colleagues, 2019)."], "quench_ps": 13.8, "partly_crystallised": false, "strongest_bragg_peak_of_the_cations": 0.265, "barriers_ev": {"electrons": 0.859, "holes": 0.521}, "r2scan_gap_at_one_k_point_ev": 0.032, "largest_force_left_ev_angstrom": 0.069, "structure_from_learned_potential": {"lattice_angstrom": [[9.228, 5.328, 0.0], [-9.228, 5.328, 0.0], [0.0, 0.0, 46.443]], "sites_fractional": [["Si", 0.0065, 0.5106, 0.5891], ["Si", 0.1695, 0.8363, 0.5909], ["Si", 0.0013, 0.0027, 0.5902], ["Si", 0.164, 0.336, 0.5927], ["Si", 0.3396, 0.6756, 0.5923], ["Si", 0.3318, 0.1646, 0.5911], ["Si", 0.5022, 0.4935, 0.5944], ["Si", 0.6641, 0.8343, 0.5907], ["Si", 0.5088, 0.0082, 0.5932], ["Si", 0.6724, 0.3373, 0.5881], ["Si", 0.8346, 0.6747, 0.5891], ["Si", 0.8332, 0.168, 0.5873], ["C", 0.1715, 0.6717, 0.5761], ["C", 0.3371, 0.0019, 0.5772], ["C", 0.1675, 0.1703, 0.577], ["C", 0.3374, 0.5023, 0.5796], ["C", 0.5026, 0.8393, 0.5764], ["C", 0.5013, 0.3317, 0.5771], ["C", 0.6635, 0.6645, 0.5773], ["C", 0.8345, 0.0009, 0.5761], ["C", 0.6689, 0.1712, 0.5753], ["C", 0.8364, 0.5063, 0.5762], ["C", 0.0024, 0.8364, 0.5757], ["C", 0.0008, 0.3389, 0.5758], ["Si", 0.168, 0.668, 0.5361], ["Si", 0.3342, 0.9999, 0.5368], ["Si", 0.1668, 0.1677, 0.5365], ["Si", 0.3344, 0.5002, 0.5376], ["Si", 0.4999, 0.8344, 0.5366], ["Si", 0.4996, 0.3328, 0.5363], ["Si", 0.6648, 0.6656, 0.5366], ["Si", 0.8335, 0.9996, 0.5359], ["Si", 0.666, 0.1666, 0.5354], ["Si", 0.8341, 0.5012, 0.5356], ["Si", 0.0006, 0.834, 0.5359], ["Si", 0.0013, 0.3347, 0.5357], ["C", 0.1667, 0.5, 0.5224], ["C", 0.3333, 0.8333, 0.5224], ["C", 0.1667, 1.0, 0.5224], ["C", 0.3333, 0.3333, 0.5224], ["C", 0.5, 0.6667, 0.5224], ["C", 0.5, 0.1667, 0.5224], ["C", 0.6667, 0.5, 0.5224], ["C", 0.8333, 0.8333, 0.5224], ["C", 0.6667, 1.0, 0.5224], ["C", 0.8333, 0.3333, 0.5224], ["C", 0.0, 0.6667, 0.5224], ["C", 0.0, 0.1667, 0.5224], ["Si", 0.1667, 0.5, 0.4816], ["Si", 0.3333, 0.8333, 0.4816], ["Si", 0.1667, 1.0, 0.4816], ["Si", 0.3333, 0.3333, 0.4816], ["Si", 0.5, 0.6667, 0.4816], ["Si", 0.5, 0.1667, 0.4816], ["Si", 0.6667, 0.5, 0.4816], ["Si", 0.8333, 0.8333, 0.4816], ["Si", 0.6667, 1.0, 0.4816], ["Si", 0.8333, 0.3333, 0.4816], ["Si", 0.0, 0.6667, 0.4816], ["Si", 0.0, 0.1667, 0.4816], ["C", 0.1667, 0.6667, 0.4681], ["C", 0.3333, 0.0, 0.4681], ["C", 0.1667, 0.1667, 0.4681], ["C", 0.3333, 0.5, 0.4681], ["C", 0.5, 0.8333, 0.4681], ["C", 0.5, 0.3333, 0.4681], ["C", 0.6667, 0.6667, 0.4681], ["C", 0.8333, 0.0, 0.4681], ["C", 0.6667, 0.1667, 0.4681], ["C", 0.8333, 0.5, 0.4681], ["C", 0.0, 0.8333, 0.4681], ["C", 0.0, 0.3333, 0.4681], ["Si", 0.1667, 0.6667, 0.4274], ["Si", 0.3333, 0.0, 0.4274], ["Si", 0.1667, 0.1667, 0.4274], ["Si", 0.3333, 0.5, 0.4274], ["Si", 0.5, 0.8333, 0.4274], ["Si", 0.5, 0.3333, 0.4274], ["Si", 0.6667, 0.6667, 0.4274], ["Si", 0.8333, 0.0, 0.4274], ["Si", 0.6667, 0.1667, 0.4274], ["Si", 0.8333, 0.5, 0.4274], ["Si", 0.0, 0.8333, 0.4274], ["Si", 0.0, 0.3333, 0.4274], ["C", 1.0, 0.5, 0.414], ["C", 0.1667, 0.8333, 0.414], ["C", 0.0, 0.0, 0.414], ["C", 0.1667, 0.3333, 0.414], ["C", 0.3333, 0.6667, 0.414], ["C", 0.3333, 0.1667, 0.414], ["C", 0.5, 0.5, 0.414], ["C", 0.6667, 0.8333, 0.414], ["C", 0.5, 1.0, 0.414], ["C", 0.6667, 0.3333, 0.414], ["C", 0.8333, 0.6667, 0.414], ["C", 0.8333, 0.1667, 0.414], ["Si", 1.0, 0.5, 0.3732], ["Si", 0.1667, 0.8333, 0.3732], ["Si", 0.0, 0.0, 0.3732], ["Si", 0.1667, 0.3333, 0.3732], ["Si", 0.3333, 0.6667, 0.3732], ["Si", 0.3333, 0.1667, 0.3732], ["Si", 0.5, 0.5, 0.3732], ["Si", 0.6667, 0.8333, 0.3732], ["Si", 0.5, 1.0, 0.3732], ["Si", 0.6667, 0.3333, 0.3732], ["Si", 0.8333, 0.6667, 0.3732], ["Si", 0.8333, 0.1667, 0.3732], ["C", 0.1667, 0.6667, 0.3596], ["C", 0.3333, 0.0, 0.3596], ["C", 0.1667, 0.1667, 0.3596], ["C", 0.3333, 0.5, 0.3596], ["C", 0.5, 0.8333, 0.3596], ["C", 0.5, 0.3333, 0.3596], ["C", 0.6667, 0.6667, 0.3596], ["C", 0.8333, 0.0, 0.3596], ["C", 0.6667, 0.1667, 0.3596], ["C", 0.8333, 0.5, 0.3596], ["C", 0.0, 0.8333, 0.3596], ["C", 0.0, 0.3333, 0.3596], ["H", 0.1667, 0.6667, 0.3366], ["H", 0.3333, 0.0, 0.3366], ["H", 0.1667, 0.1667, 0.3366], ["H", 0.3333, 0.5, 0.3366], ["H", 0.5, 0.8333, 0.3366], ["H", 0.5, 0.3333, 0.3366], ["H", 0.6667, 0.6667, 0.3366], ["H", 0.8333, 0.0, 0.3366], ["H", 0.6667, 0.1667, 0.3366], ["H", 0.8333, 0.5, 0.3366], ["H", 0.0, 0.8333, 0.3366], ["H", 0.0, 0.3333, 0.3366], ["Si", 0.9979, 0.5021, 0.9995], ["Si", 0.1637, 0.8353, 0.9985], ["Si", 0.9995, 0.0068, 0.0029], ["Si", 0.1679, 0.3431, 0.002], ["Si", 0.3375, 0.6778, 0.9978], ["Si", 0.3247, 0.166, 0.9971], ["Si", 0.503, 0.501, 0.9986], ["Si", 0.6683, 0.8357, 0.9996], ["Si", 0.4984, 0.0069, 0.0006], ["Si", 0.6683, 0.3376, 0.9999], ["Si", 0.8357, 0.6731, 0.0001], ["Si", 0.8325, 0.1711, 0.0022], ["C", 0.1668, 0.6699, 0.0122], ["C", 0.3301, 0.003, 0.0122], ["C", 0.1678, 0.1729, 0.0141], ["C", 0.3395, 0.5096, 0.0126], ["C", 0.5023, 0.8408, 0.0129], ["C", 0.4967, 0.3316, 0.0118], ["C", 0.6671, 0.6683, 0.0129], ["C", 0.8319, 0.0032, 0.0145], ["C", 0.6655, 0.1709, 0.014], ["C", 0.8333, 0.5051, 0.0135], ["C", 0.001, 0.8387, 0.0137], ["C", 0.9987, 0.3377, 0.0148], ["Si", 0.1669, 0.6671, 0.0535], ["Si", 0.3325, 0.0006, 0.0538], ["Si", 0.1677, 0.1679, 0.0546], ["Si", 0.3351, 0.5025, 0.0538], ["Si", 0.5, 0.8342, 0.0539], ["Si", 0.4989, 0.3327, 0.0535], ["Si", 0.6663, 0.6664, 0.054], ["Si", 0.8328, 0.0004, 0.0549], ["Si", 0.6663, 0.1674, 0.0547], ["Si", 0.8334, 0.5009, 0.0542], ["Si", 0.0004, 0.8338, 0.0545], ["Si", 0.9998, 0.3343, 0.0549], ["C", 0.1667, 0.5, 0.0677], ["C", 0.3333, 0.8333, 0.0677], ["C", 0.1667, 1.0, 0.0677], ["C", 0.3333, 0.3333, 0.0677], ["C", 0.5, 0.6667, 0.0677], ["C", 0.5, 0.1667, 0.0677], ["C", 0.6667, 0.5, 0.0677], ["C", 0.8333, 0.8333, 0.0677], ["C", 0.6667, 1.0, 0.0677], ["C", 0.8333, 0.3333, 0.0677], ["C", 0.0, 0.6667, 0.0677], ["C", 0.0, 0.1667, 0.0677], ["Si", 0.1667, 0.5, 0.1084], ["Si", 0.3333, 0.8333, 0.1084], ["Si", 0.1667, 1.0, 0.1084], ["Si", 0.3333, 0.3333, 0.1084], ["Si", 0.5, 0.6667, 0.1084], ["Si", 0.5, 0.1667, 0.1084], ["Si", 0.6667, 0.5, 0.1084], ["Si", 0.8333, 0.8333, 0.1084], ["Si", 0.6667, 1.0, 0.1084], ["Si", 0.8333, 0.3333, 0.1084], ["Si", 0.0, 0.6667, 0.1084], ["Si", 0.0, 0.1667, 0.1084], ["C", 0.1667, 0.6667, 0.122], ["C", 0.3333, 0.0, 0.122], ["C", 0.1667, 0.1667, 0.122], ["C", 0.3333, 0.5, 0.122], ["C", 0.5, 0.8333, 0.122], ["C", 0.5, 0.3333, 0.122], ["C", 0.6667, 0.6667, 0.122], ["C", 0.8333, 0.0, 0.122], ["C", 0.6667, 0.1667, 0.122], ["C", 0.8333, 0.5, 0.122], ["C", 0.0, 0.8333, 0.122], ["C", 0.0, 0.3333, 0.122], ["Si", 0.1667, 0.6667, 0.1627], ["Si", 0.3333, 0.0, 0.1627], ["Si", 0.1667, 0.1667, 0.1627], ["Si", 0.3333, 0.5, 0.1627], ["Si", 0.5, 0.8333, 0.1627], ["Si", 0.5, 0.3333, 0.1627], ["Si", 0.6667, 0.6667, 0.1627], ["Si", 0.8333, 0.0, 0.1627], ["Si", 0.6667, 0.1667, 0.1627], ["Si", 0.8333, 0.5, 0.1627], ["Si", 0.0, 0.8333, 0.1627], ["Si", 0.0, 0.3333, 0.1627], ["C", 1.0, 0.5, 0.1761], ["C", 0.1667, 0.8333, 0.1761], ["C", 0.0, 0.0, 0.1761], ["C", 0.1667, 0.3333, 0.1761], ["C", 0.3333, 0.6667, 0.1761], ["C", 0.3333, 0.1667, 0.1761], ["C", 0.5, 0.5, 0.1761], ["C", 0.6667, 0.8333, 0.1761], ["C", 0.5, 1.0, 0.1761], ["C", 0.6667, 0.3333, 0.1761], ["C", 0.8333, 0.6667, 0.1761], ["C", 0.8333, 0.1667, 0.1761], ["Si", 1.0, 0.5, 0.2169], ["Si", 0.1667, 0.8333, 0.2169], ["Si", 0.0, 0.0, 0.2169], ["Si", 0.1667, 0.3333, 0.2169], ["Si", 0.3333, 0.6667, 0.2169], ["Si", 0.3333, 0.1667, 0.2169], ["Si", 0.5, 0.5, 0.2169], ["Si", 0.6667, 0.8333, 0.2169], ["Si", 0.5, 1.0, 0.2169], ["Si", 0.6667, 0.3333, 0.2169], ["Si", 0.8333, 0.6667, 0.2169], ["Si", 0.8333, 0.1667, 0.2169], ["C", 0.1667, 0.6667, 0.2304], ["C", 0.3333, 0.0, 0.2304], ["C", 0.1667, 0.1667, 0.2304], ["C", 0.3333, 0.5, 0.2304], ["C", 0.5, 0.8333, 0.2304], ["C", 0.5, 0.3333, 0.2304], ["C", 0.6667, 0.6667, 0.2304], ["C", 0.8333, 0.0, 0.2304], ["C", 0.6667, 0.1667, 0.2304], ["C", 0.8333, 0.5, 0.2304], ["C", 0.0, 0.8333, 0.2304], ["C", 0.0, 0.3333, 0.2304], ["H", 0.1667, 0.6667, 0.2535], ["H", 0.3333, 0.0, 0.2535], ["H", 0.1667, 0.1667, 0.2535], ["H", 0.3333, 0.5, 0.2535], ["H", 0.5, 0.8333, 0.2535], ["H", 0.5, 0.3333, 0.2535], ["H", 0.6667, 0.6667, 0.2535], ["H", 0.8333, 0.0, 0.2535], ["H", 0.6667, 0.1667, 0.2535], ["H", 0.8333, 0.5, 0.2535], ["H", 0.0, 0.8333, 0.2535], ["H", 0.0, 0.3333, 0.2535], ["Al", 0.2755, 0.2528, 0.7961], ["Al", 0.9274, 0.8995, 0.8797], ["N", 0.4116, 0.1122, 0.8467], ["O", 0.6639, 0.3777, 0.8632], ["Al", 0.6304, 0.6046, 0.8886], ["Al", 0.3493, 0.8295, 0.7015], ["O", 0.2921, 0.1632, 0.7206], ["Si", 0.6046, 0.9161, 0.8243], ["O", 0.189, 0.2654, 0.7639], ["Al", 0.774, 0.4223, 0.8957], ["O", 0.6292, 0.0121, 0.9145], ["Al", 0.1128, 0.4043, 0.8311], ["N", 0.9305, 0.5716, 0.7588], ["N", 0.1417, 0.7245, 0.8001], ["N", 0.6732, 0.5814, 0.7171], ["N", 0.6722, 0.3121, 0.736], ["Al", 0.8025, 0.7522, 0.8292], ["Al", 0.3163, 0.0583, 0.7456], ["Al", 0.3835, 0.9514, 0.8685], ["N", 0.334, 0.4799, 0.7217], ["Si", 0.5668, 0.3087, 0.771], ["N", 0.1821, 0.6627, 0.6856], ["O", 0.5058, 0.2881, 0.9194], ["Al", 0.4776, 0.3114, 0.851], ["Al", 0.4425, 0.1199, 0.937], ["N", 0.5457, 0.0314, 0.6291], ["Al", 0.9604, 0.56, 0.7982], ["Al", 0.118, 0.9801, 0.9447], ["N", 0.895, 0.2701, 0.7721], ["Si", 0.8368, 0.3325, 0.9483], ["Si", 0.6111, 0.4259, 0.9411], ["O", 0.8299, 0.6719, 0.6248], ["O", 0.5049, 0.0182, 0.9638], ["Al", 0.9786, 0.8937, 0.7561], ["Al", 0.1259, 0.7289, 0.7611], ["Al", 0.7286, 0.8476, 0.7749], ["Al", 0.9589, 0.2398, 0.8922], ["N", 0.4674, 0.483, 0.867], ["N", 0.51, 0.8576, 0.6834], ["Al", 0.1863, 0.6919, 0.6443], ["N", 0.5066, 0.4883, 0.9603], ["Al", 0.6656, 0.8956, 0.7056], ["Al", 0.2992, 0.4658, 0.8826], ["Al", 0.7824, 0.7741, 0.9363], ["Al", 0.4667, 0.0954, 0.8092], ["N", 0.0949, 0.2289, 0.8164], ["O", 0.1517, 0.9058, 0.7581], ["N", 0.9861, 0.4889, 0.9621], ["N", 0.9888, 0.9173, 0.8389], ["Al", 0.8279, 0.8744, 0.6436], ["O", 0.0004, 0.0223, 0.9667], ["N", 0.82, 0.8799, 0.6829], ["Al", 0.4587, 0.5581, 0.8274], ["Al", 0.8251, 0.4704, 0.843], ["N", 0.5829, 0.2503, 0.677], ["O", 0.8393, 0.1869, 0.6223], ["Al", 0.6741, 0.419, 0.7013], ["Al", 0.0, 0.3394, 0.6365], ["N", 0.8491, 0.5608, 0.6798], ["N", 0.6482, 0.2587, 0.7984], ["N", 0.627, 0.7467, 0.9105], ["Al", 0.0711, 0.7954, 0.8314], ["N", 0.2099, 0.7786, 0.8562], ["O", 0.1459, 0.988, 0.6743], ["O", 0.5065, 0.4523, 0.6286], ["N", 0.7684, 0.0753, 0.8182], ["N", 0.5679, 0.4677, 0.7674], ["Al", 0.6613, 0.9213, 0.887], ["Al", 0.0082, 0.1913, 0.778], ["O", 0.4214, 0.3733, 0.8186], ["N", 0.3434, 0.6997, 0.6279], ["O", 0.9722, 0.8446, 0.7195], ["N", 0.8452, 0.3144, 0.9125], ["Al", 0.7552, 0.5762, 0.7543], ["N", 0.1384, 0.6518, 0.9181], ["O", 0.3554, 0.9683, 0.9127], ["Al", 0.2121, 0.549, 0.7186], ["N", 0.3882, 0.1635, 0.7794], ["O", 0.8201, 0.7438, 0.771], ["N", 0.3421, 0.691, 0.9602], ["N", 0.3186, 0.1509, 0.6281], ["N", 0.4643, 0.9056, 0.7998], ["Al", 0.2838, 0.8101, 0.9371], ["N", 0.2945, 0.5675, 0.8235], ["Al", 0.924, 0.2332, 0.7022], ["N", 0.9096, 0.006, 0.7675], ["N", 0.9738, 0.8573, 0.9179], ["Al", 0.6613, 0.9984, 0.9493], ["Al", 0.1759, 0.523, 0.9422], ["Al", 0.5143, 0.8497, 0.644], ["Al", 0.828, 0.7155, 0.6971], ["Al", 0.0199, 0.997, 0.6961], ["N", 0.6815, 0.3387, 0.9622], ["O", 0.0531, 0.1734, 0.7062], ["N", 0.6717, 0.8372, 0.9627], ["N", 0.1542, 0.8386, 0.9611], ["O", 0.0598, 0.1981, 0.9173], ["N", 0.7302, 0.5463, 0.9169], ["N", 0.664, 0.8349, 0.6266], ["Al", 0.2951, 0.7399, 0.8217], ["Al", 0.9391, 0.0704, 0.8351], ["O", 0.6899, 0.3495, 0.6254], ["N", 0.0139, 0.4163, 0.7196], ["N", 0.5868, 0.7935, 0.7449], ["Si", 0.1631, 0.9935, 0.6401], ["N", 0.1115, 0.4153, 0.8721], ["Al", 0.6957, 0.1966, 0.6481], ["Al", 0.5156, 0.5711, 0.7376], ["Si", 0.7998, 0.2392, 0.8029], ["N", 0.1614, 0.3466, 0.9656], ["N", 0.8937, 0.3124, 0.6692], ["N", 0.8694, 0.6282, 0.8218], ["Al", 0.0036, 0.182, 0.952], ["Al", 0.8768, 0.3845, 0.747], ["Al", 0.2313, 0.2835, 0.7264], ["O", 0.8464, 0.6873, 0.9644], ["N", 0.4303, 0.9823, 0.7304], ["Al", 0.4856, 0.6578, 0.9396], ["O", 0.9258, 0.544, 0.875], ["N", 0.3015, 0.1549, 0.958], ["O", 0.7401, 0.0948, 0.7106], ["N", 0.1633, 0.84, 0.6279], ["Al", 0.4865, 0.2869, 0.6454], ["N", 0.32, 0.4948, 0.9209], ["O", 0.2678, 0.7095, 0.7432], ["Al", 0.9939, 0.6865, 0.9377], ["Al", 0.4562, 0.8558, 0.7582], ["Al", 0.5922, 0.1408, 0.7123], ["N", 0.5274, 0.8951, 0.858], ["Al", 0.1113, 0.6067, 0.8797], ["N", 0.868, 0.0433, 0.875], ["Al", 0.986, 0.5054, 0.6879], ["Al", 0.8443, 0.5299, 0.6407], ["N", 0.0066, 0.9918, 0.6268], ["N", 0.927, 0.3988, 0.8223], ["Al", 0.3117, 0.3472, 0.9446], ["N", 0.6413, 0.769, 0.8143], ["N", 0.0089, 0.5197, 0.627], ["O", 0.7715, 0.7285, 0.8671], ["N", 0.8293, 0.1725, 0.9639]]}, "structure_after_r2scan": {"lattice_angstrom": [[9.228, 5.328, 0.0], [-9.228, 5.328, 0.0], [0.0, 0.0, 46.443]], "sites_fractional": [["Si", 0.0048, 0.5065, 0.589], ["Si", 0.1681, 0.8314, 0.5906], ["Si", 0.0007, 0.999, 0.5903], ["Si", 0.1623, 0.3325, 0.5918], ["Si", 0.338, 0.6708, 0.5916], ["Si", 0.331, 0.1606, 0.5912], ["Si", 0.5008, 0.4891, 0.5943], ["Si", 0.6643, 0.8318, 0.59], ["Si", 0.5077, 0.0033, 0.5921], ["Si", 0.6704, 0.3333, 0.5879], ["Si", 0.8335, 0.6714, 0.5889], ["Si", 0.8316, 0.1647, 0.5866], ["C", 0.1702, 0.6677, 0.5761], ["C", 0.3356, 0.9981, 0.5772], ["C", 0.1668, 0.1674, 0.5774], ["C", 0.3364, 0.4988, 0.5797], ["C", 0.5016, 0.8351, 0.5763], ["C", 0.4999, 0.3281, 0.5772], ["C", 0.6627, 0.6614, 0.5774], ["C", 0.8342, 0.9984, 0.5761], ["C", 0.6675, 0.168, 0.5752], ["C", 0.8349, 0.5034, 0.5766], ["C", 0.0014, 0.8332, 0.5759], ["C", 0.9992, 0.3358, 0.5755], ["Si", 0.1677, 0.6674, 0.5359], ["Si", 0.3342, 0.9993, 0.5365], ["Si", 0.1668, 0.1671, 0.5364], ["Si", 0.3342, 0.4994, 0.5373], ["Si", 0.4998, 0.8338, 0.5361], ["Si", 0.4993, 0.332, 0.5362], ["Si", 0.6648, 0.6651, 0.5364], ["Si", 0.8335, 0.999, 0.5357], ["Si", 0.6655, 0.1661, 0.5352], ["Si", 0.8338, 0.5009, 0.5356], ["Si", 0.0003, 0.8334, 0.5358], ["Si", 0.0011, 0.3343, 0.5353], ["C", 0.1667, 0.5, 0.5224], ["C", 0.3333, 0.8333, 0.5224], ["C", 0.1667, 1.0, 0.5224], ["C", 0.3333, 0.3333, 0.5224], ["C", 0.5, 0.6667, 0.5224], ["C", 0.5, 0.1667, 0.5224], ["C", 0.6667, 0.5, 0.5224], ["C", 0.8333, 0.8333, 0.5224], ["C", 0.6667, 1.0, 0.5224], ["C", 0.8333, 0.3333, 0.5224], ["C", 0.0, 0.6667, 0.5224], ["C", 0.0, 0.1667, 0.5224], ["Si", 0.1667, 0.5, 0.4816], ["Si", 0.3333, 0.8333, 0.4816], ["Si", 0.1667, 1.0, 0.4816], ["Si", 0.3333, 0.3333, 0.4816], ["Si", 0.5, 0.6667, 0.4816], ["Si", 0.5, 0.1667, 0.4816], ["Si", 0.6667, 0.5, 0.4816], ["Si", 0.8333, 0.8333, 0.4816], ["Si", 0.6667, 1.0, 0.4816], ["Si", 0.8333, 0.3333, 0.4816], ["Si", 0.0, 0.6667, 0.4816], ["Si", 0.0, 0.1667, 0.4816], ["C", 0.1667, 0.6667, 0.4681], ["C", 0.3333, 0.0, 0.4681], ["C", 0.1667, 0.1667, 0.4681], ["C", 0.3333, 0.5, 0.4681], ["C", 0.5, 0.8333, 0.4681], ["C", 0.5, 0.3333, 0.4681], ["C", 0.6667, 0.6667, 0.4681], ["C", 0.8333, 0.0, 0.4681], ["C", 0.6667, 0.1667, 0.4681], ["C", 0.8333, 0.5, 0.4681], ["C", 0.0, 0.8333, 0.4681], ["C", 0.0, 0.3333, 0.4681], ["Si", 0.1667, 0.6667, 0.4274], ["Si", 0.3333, 0.0, 0.4274], ["Si", 0.1667, 0.1667, 0.4274], ["Si", 0.3333, 0.5, 0.4274], ["Si", 0.5, 0.8333, 0.4274], ["Si", 0.5, 0.3333, 0.4274], ["Si", 0.6667, 0.6667, 0.4274], ["Si", 0.8333, 0.0, 0.4274], ["Si", 0.6667, 0.1667, 0.4274], ["Si", 0.8333, 0.5, 0.4274], ["Si", 0.0, 0.8333, 0.4274], ["Si", 0.0, 0.3333, 0.4274], ["C", 1.0, 0.5, 0.414], ["C", 0.1667, 0.8333, 0.414], ["C", 0.0, 0.0, 0.414], ["C", 0.1667, 0.3333, 0.414], ["C", 0.3333, 0.6667, 0.414], ["C", 0.3333, 0.1667, 0.414], ["C", 0.5, 0.5, 0.414], ["C", 0.6667, 0.8333, 0.414], ["C", 0.5, 1.0, 0.414], ["C", 0.6667, 0.3333, 0.414], ["C", 0.8333, 0.6667, 0.414], ["C", 0.8333, 0.1667, 0.414], ["Si", 1.0, 0.5, 0.3732], ["Si", 0.1667, 0.8333, 0.3732], ["Si", 0.0, 0.0, 0.3732], ["Si", 0.1667, 0.3333, 0.3732], ["Si", 0.3333, 0.6667, 0.3732], ["Si", 0.3333, 0.1667, 0.3732], ["Si", 0.5, 0.5, 0.3732], ["Si", 0.6667, 0.8333, 0.3732], ["Si", 0.5, 1.0, 0.3732], ["Si", 0.6667, 0.3333, 0.3732], ["Si", 0.8333, 0.6667, 0.3732], ["Si", 0.8333, 0.1667, 0.3732], ["C", 0.1667, 0.6667, 0.3596], ["C", 0.3333, 0.0, 0.3596], ["C", 0.1667, 0.1667, 0.3596], ["C", 0.3333, 0.5, 0.3596], ["C", 0.5, 0.8333, 0.3596], ["C", 0.5, 0.3333, 0.3596], ["C", 0.6667, 0.6667, 0.3596], ["C", 0.8333, 0.0, 0.3596], ["C", 0.6667, 0.1667, 0.3596], ["C", 0.8333, 0.5, 0.3596], ["C", 0.0, 0.8333, 0.3596], ["C", 0.0, 0.3333, 0.3596], ["H", 0.1667, 0.6667, 0.3366], ["H", 0.3333, 0.0, 0.3366], ["H", 0.1667, 0.1667, 0.3366], ["H", 0.3333, 0.5, 0.3366], ["H", 0.5, 0.8333, 0.3366], ["H", 0.5, 0.3333, 0.3366], ["H", 0.6667, 0.6667, 0.3366], ["H", 0.8333, 0.0, 0.3366], ["H", 0.6667, 0.1667, 0.3366], ["H", 0.8333, 0.5, 0.3366], ["H", 0.0, 0.8333, 0.3366], ["H", 0.0, 0.3333, 0.3366], ["Si", 0.9957, 0.497, 0.9996], ["Si", 0.1611, 0.8285, 0.9983], ["Si", 0.9973, 0.0009, 0.0031], ["Si", 0.1661, 0.338, 0.0017], ["Si", 0.3354, 0.6719, 0.9976], ["Si", 0.3219, 0.1593, 0.9974], ["Si", 0.5018, 0.4955, 0.9984], ["Si", 0.6663, 0.8313, 0.9999], ["Si", 0.4974, 0.0026, 0.0007], ["Si", 0.6671, 0.3322, 0.0001], ["Si", 0.8327, 0.6683, 0.0002], ["Si", 0.8316, 0.1657, 0.0026], ["C", 0.1651, 0.6648, 0.0123], ["C", 0.3283, 0.9974, 0.0123], ["C", 0.1655, 0.1682, 0.0142], ["C", 0.338, 0.5046, 0.0124], ["C", 0.5001, 0.8362, 0.0129], ["C", 0.4953, 0.3266, 0.0118], ["C", 0.6648, 0.6639, 0.0131], ["C", 0.8306, 0.9984, 0.0148], ["C", 0.6648, 0.1665, 0.0143], ["C", 0.8317, 0.5013, 0.0135], ["C", 0.9991, 0.8337, 0.0137], ["C", 0.9977, 0.3337, 0.0149], ["Si", 0.1665, 0.6662, 0.0535], ["Si", 0.3322, 0.9996, 0.0537], ["Si", 0.1673, 0.1672, 0.0545], ["Si", 0.3349, 0.5016, 0.0536], ["Si", 0.4996, 0.8335, 0.0538], ["Si", 0.4986, 0.3317, 0.0535], ["Si", 0.6659, 0.6657, 0.0539], ["Si", 0.8326, 0.9996, 0.055], ["Si", 0.6662, 0.1667, 0.0547], ["Si", 0.8331, 0.5004, 0.0541], ["Si", 0.0, 0.833, 0.0544], ["Si", 0.9997, 0.3337, 0.0548], ["C", 0.1667, 0.5, 0.0677], ["C", 0.3333, 0.8333, 0.0677], ["C", 0.1667, 1.0, 0.0677], ["C", 0.3333, 0.3333, 0.0677], ["C", 0.5, 0.6667, 0.0677], ["C", 0.5, 0.1667, 0.0677], ["C", 0.6667, 0.5, 0.0677], ["C", 0.8333, 0.8333, 0.0677], ["C", 0.6667, 1.0, 0.0677], ["C", 0.8333, 0.3333, 0.0677], ["C", 0.0, 0.6667, 0.0677], ["C", 0.0, 0.1667, 0.0677], ["Si", 0.1667, 0.5, 0.1084], ["Si", 0.3333, 0.8333, 0.1084], ["Si", 0.1667, 1.0, 0.1084], ["Si", 0.3333, 0.3333, 0.1084], ["Si", 0.5, 0.6667, 0.1084], ["Si", 0.5, 0.1667, 0.1084], ["Si", 0.6667, 0.5, 0.1084], ["Si", 0.8333, 0.8333, 0.1084], ["Si", 0.6667, 1.0, 0.1084], ["Si", 0.8333, 0.3333, 0.1084], ["Si", 0.0, 0.6667, 0.1084], ["Si", 0.0, 0.1667, 0.1084], ["C", 0.1667, 0.6667, 0.122], ["C", 0.3333, 0.0, 0.122], ["C", 0.1667, 0.1667, 0.122], ["C", 0.3333, 0.5, 0.122], ["C", 0.5, 0.8333, 0.122], ["C", 0.5, 0.3333, 0.122], ["C", 0.6667, 0.6667, 0.122], ["C", 0.8333, 0.0, 0.122], ["C", 0.6667, 0.1667, 0.122], ["C", 0.8333, 0.5, 0.122], ["C", 0.0, 0.8333, 0.122], ["C", 0.0, 0.3333, 0.122], ["Si", 0.1667, 0.6667, 0.1627], ["Si", 0.3333, 0.0, 0.1627], ["Si", 0.1667, 0.1667, 0.1627], ["Si", 0.3333, 0.5, 0.1627], ["Si", 0.5, 0.8333, 0.1627], ["Si", 0.5, 0.3333, 0.1627], ["Si", 0.6667, 0.6667, 0.1627], ["Si", 0.8333, 0.0, 0.1627], ["Si", 0.6667, 0.1667, 0.1627], ["Si", 0.8333, 0.5, 0.1627], ["Si", 0.0, 0.8333, 0.1627], ["Si", 0.0, 0.3333, 0.1627], ["C", 1.0, 0.5, 0.1761], ["C", 0.1667, 0.8333, 0.1761], ["C", 0.0, 0.0, 0.1761], ["C", 0.1667, 0.3333, 0.1761], ["C", 0.3333, 0.6667, 0.1761], ["C", 0.3333, 0.1667, 0.1761], ["C", 0.5, 0.5, 0.1761], ["C", 0.6667, 0.8333, 0.1761], ["C", 0.5, 1.0, 0.1761], ["C", 0.6667, 0.3333, 0.1761], ["C", 0.8333, 0.6667, 0.1761], ["C", 0.8333, 0.1667, 0.1761], ["Si", 1.0, 0.5, 0.2169], ["Si", 0.1667, 0.8333, 0.2169], ["Si", 0.0, 0.0, 0.2169], ["Si", 0.1667, 0.3333, 0.2169], ["Si", 0.3333, 0.6667, 0.2169], ["Si", 0.3333, 0.1667, 0.2169], ["Si", 0.5, 0.5, 0.2169], ["Si", 0.6667, 0.8333, 0.2169], ["Si", 0.5, 1.0, 0.2169], ["Si", 0.6667, 0.3333, 0.2169], ["Si", 0.8333, 0.6667, 0.2169], ["Si", 0.8333, 0.1667, 0.2169], ["C", 0.1667, 0.6667, 0.2304], ["C", 0.3333, 0.0, 0.2304], ["C", 0.1667, 0.1667, 0.2304], ["C", 0.3333, 0.5, 0.2304], ["C", 0.5, 0.8333, 0.2304], ["C", 0.5, 0.3333, 0.2304], ["C", 0.6667, 0.6667, 0.2304], ["C", 0.8333, 0.0, 0.2304], ["C", 0.6667, 0.1667, 0.2304], ["C", 0.8333, 0.5, 0.2304], ["C", 0.0, 0.8333, 0.2304], ["C", 0.0, 0.3333, 0.2304], ["H", 0.1667, 0.6667, 0.2535], ["H", 0.3333, 0.0, 0.2535], ["H", 0.1667, 0.1667, 0.2535], ["H", 0.3333, 0.5, 0.2535], ["H", 0.5, 0.8333, 0.2535], ["H", 0.5, 0.3333, 0.2535], ["H", 0.6667, 0.6667, 0.2535], ["H", 0.8333, 0.0, 0.2535], ["H", 0.6667, 0.1667, 0.2535], ["H", 0.8333, 0.5, 0.2535], ["H", 0.0, 0.8333, 0.2535], ["H", 0.0, 0.3333, 0.2535], ["Al", 0.2764, 0.2306, 0.796], ["Al", 0.9259, 0.8788, 0.8794], ["N", 0.4069, 0.0886, 0.8466], ["O", 0.6624, 0.3498, 0.8634], ["Al", 0.6335, 0.5863, 0.8896], ["Al", 0.3435, 0.8061, 0.7018], ["O", 0.2878, 0.138, 0.7214], ["Si", 0.6004, 0.8888, 0.8242], ["O", 0.1877, 0.2427, 0.7641], ["Al", 0.7781, 0.4023, 0.8952], ["O", 0.6307, 0.9963, 0.9141], ["Al", 0.1115, 0.3794, 0.8311], ["N", 0.9249, 0.5433, 0.7589], ["N", 0.1367, 0.6961, 0.8001], ["N", 0.6693, 0.5564, 0.7177], ["N", 0.6673, 0.2849, 0.736], ["Al", 0.7999, 0.7272, 0.8294], ["Al", 0.3104, 0.031, 0.7458], ["Al", 0.3825, 0.9291, 0.8676], ["N", 0.33, 0.4549, 0.7211], ["Si", 0.5629, 0.2797, 0.7704], ["N", 0.1782, 0.6426, 0.6855], ["O", 0.4932, 0.2756, 0.9208], ["Al", 0.4766, 0.2877, 0.8512], ["Al", 0.431, 0.1051, 0.9376], ["N", 0.5493, 0.0208, 0.6286], ["Al", 0.9556, 0.534, 0.798], ["Al", 0.1117, 0.9674, 0.9448], ["N", 0.8908, 0.241, 0.7719], ["Si", 0.836, 0.322, 0.9486], ["Si", 0.6106, 0.4136, 0.9412], ["O", 0.8281, 0.6699, 0.6256], ["O", 0.5055, 0.0152, 0.964], ["Al", 0.9745, 0.8672, 0.7559], ["Al", 0.1217, 0.7011, 0.761], ["Al", 0.7237, 0.8205, 0.7748], ["Al", 0.9616, 0.2199, 0.8921], ["N", 0.4694, 0.4615, 0.8677], ["N", 0.5056, 0.8409, 0.6833], ["Al", 0.1813, 0.6806, 0.6443], ["N", 0.5062, 0.4793, 0.96], ["Al", 0.6624, 0.874, 0.7047], ["Al", 0.3005, 0.4473, 0.8824], ["Al", 0.783, 0.7782, 0.9379], ["Al", 0.462, 0.0691, 0.8093], ["N", 0.0945, 0.2047, 0.8164], ["O", 0.146, 0.8774, 0.7582], ["N", 0.982, 0.48, 0.9623], ["N", 0.987, 0.8927, 0.8389], ["Al", 0.8256, 0.8456, 0.6426], ["O", 0.9951, 0.0114, 0.9669], ["N", 0.8129, 0.8538, 0.6823], ["Al", 0.4589, 0.5349, 0.8277], ["Al", 0.8205, 0.4425, 0.8423], ["N", 0.5817, 0.2323, 0.6768], ["O", 0.8363, 0.1825, 0.6217], ["Al", 0.6716, 0.3965, 0.7014], ["Al", 0.0006, 0.3312, 0.6356], ["N", 0.845, 0.5411, 0.6799], ["N", 0.6441, 0.2297, 0.7981], ["N", 0.6287, 0.7294, 0.9113], ["Al", 0.0677, 0.7687, 0.8313], ["N", 0.2101, 0.7558, 0.8558], ["O", 0.1432, 0.9727, 0.6743], ["O", 0.5062, 0.4466, 0.6287], ["N", 0.7654, 0.0479, 0.8181], ["N", 0.5628, 0.439, 0.7675], ["Al", 0.6635, 0.9045, 0.8871], ["Al", 0.0084, 0.1666, 0.7784], ["O", 0.4204, 0.3499, 0.8191], ["N", 0.3413, 0.694, 0.6277], ["O", 0.9668, 0.823, 0.7192], ["N", 0.849, 0.2975, 0.9133], ["Al", 0.7511, 0.5504, 0.7546], ["N", 0.1304, 0.635, 0.9178], ["O", 0.3512, 0.9532, 0.9136], ["Al", 0.2081, 0.5245, 0.7181], ["N", 0.3834, 0.1367, 0.7797], ["O", 0.8156, 0.7181, 0.7708], ["N", 0.3385, 0.6809, 0.9599], ["N", 0.3203, 0.1426, 0.6285], ["N", 0.4599, 0.8784, 0.8001], ["Al", 0.2726, 0.7933, 0.9368], ["N", 0.2937, 0.5425, 0.824], ["Al", 0.9218, 0.2123, 0.7012], ["N", 0.9068, 0.9801, 0.7686], ["N", 0.9687, 0.8438, 0.9182], ["Al", 0.6576, 0.9916, 0.9494], ["Al", 0.1718, 0.51, 0.942], ["Al", 0.5126, 0.8378, 0.644], ["Al", 0.8214, 0.692, 0.6973], ["Al", 0.0121, 0.9738, 0.6956], ["N", 0.6803, 0.3283, 0.9626], ["O", 0.0478, 0.1498, 0.7065], ["N", 0.6691, 0.8328, 0.963], ["N", 0.1468, 0.8251, 0.9611], ["O", 0.0623, 0.18, 0.9178], ["N", 0.7359, 0.5241, 0.9167], ["N", 0.665, 0.8297, 0.6264], ["Al", 0.2906, 0.7126, 0.8211], ["Al", 0.9386, 0.046, 0.8349], ["O", 0.687, 0.3422, 0.6257], ["N", 0.0098, 0.3939, 0.7194], ["N", 0.5843, 0.7701, 0.7446], ["Si", 0.1627, 0.9851, 0.6402], ["N", 0.1111, 0.3934, 0.8723], ["Al", 0.6994, 0.1896, 0.6479], ["Al", 0.5104, 0.5458, 0.7374], ["Si", 0.7958, 0.2118, 0.8028], ["N", 0.1593, 0.3384, 0.9652], ["N", 0.894, 0.2965, 0.6688], ["N", 0.8651, 0.6022, 0.8217], ["Al", 0.0018, 0.1723, 0.952], ["Al", 0.8711, 0.3568, 0.7466], ["Al", 0.2275, 0.2588, 0.7264], ["O", 0.8383, 0.6793, 0.9644], ["N", 0.4266, 0.9582, 0.7307], ["Al", 0.4822, 0.6451, 0.9394], ["O", 0.9257, 0.5192, 0.8736], ["N", 0.2937, 0.1418, 0.9588], ["O", 0.7381, 0.0737, 0.7097], ["N", 0.1623, 0.8317, 0.6278], ["Al", 0.49, 0.2813, 0.6451], ["N", 0.3182, 0.4841, 0.9206], ["O", 0.2648, 0.6846, 0.7428], ["Al", 0.9799, 0.6683, 0.9369], ["Al", 0.4534, 0.8317, 0.7579], ["Al", 0.5861, 0.1147, 0.7114], ["N", 0.5291, 0.8752, 0.8583], ["Al", 0.1107, 0.5855, 0.8795], ["N", 0.8693, 0.0243, 0.875], ["Al", 0.9829, 0.4856, 0.6876], ["Al", 0.8424, 0.5227, 0.6405], ["N", 0.0056, 0.9833, 0.6272], ["N", 0.9238, 0.3713, 0.8218], ["Al", 0.3098, 0.3342, 0.944], ["N", 0.637, 0.7421, 0.8146], ["N", 0.0061, 0.512, 0.6271], ["O", 0.7706, 0.7079, 0.8674], ["N", 0.8279, 0.1634, 0.9645]]}, "definitions": "The barrier for holes is the channel's valence edge less the insulator's, and that for electrons is the insulator's conduction edge less the channel's. By our own rule, the glass's valence edge passes over one filled level for every 20 anions, which in oxides usually puts it 0.2 to 0.7 eV under the highest, and with nitrogen can put it further. Its conduction edge passes over up to as many empty levels that are spread over fewer than ten atoms.", "run_times": ["r²SCAN and HSE06 on the channel's crystal (8 atoms): 8 s on 16 vCPUs (Intel Xeon).", "melt, quench and vibrations of the glass with PET-MAD, 6 runs (131 atoms): 1,209 to 3,843 s each on 4 vCPUs (AMD EPYC, Intel Xeon).", "r²SCAN relaxation of the glass in the DFT code, 6 runs (131 atoms): 107 to 351 s each on 16 vCPUs (AMD EPYC, Intel Xeon).", "levels of the glass in the DFT code, once with HSE06 and twice with dielectric-dependent PBE0, 6 runs (131 atoms): 126 to 212 s each on 16 vCPUs (AMD EPYC, Intel Xeon).", "melt and quench of the insulator on the channel with PET-MAD, 10 runs (308 atoms): 922 to 2,103 s each on 16 vCPUs (AMD EPYC, Intel Xeon).", "r²SCAN relaxation of the stack in the DFT code, 10 runs (404 atoms): 132 to 825 s each on 16 vCPUs (AMD EPYC, Intel Xeon)."]}